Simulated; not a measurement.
{"material": "amorphous SiO₂/largely crystalline HfO₂ with an oxide layer of 50% Be and 50% Tm", "family": "dipole layers between amorphous silica and largely crystalline hafnia", "design": {"dopant": "Be", "codopant": "Tm", "share": 50}, "added_cations_1e14_per_cm2": {"Be": 3.63, "Tm": 3.63}, "method": "Learned potentials made this structure. NEP89 quenched the two films, and PET-MAD relaxed them, and then, with every mass set to 25 u, melted the middle of the stack at 5000 K, held it at 3200 K for 4.5 ps, cooled it to 1400 K in 9 ps and then to 100 K, and relaxed it. r²SCAN in our DFT code at 500 eV (PAW, Γ point, dipole correction) then relaxed it for up to 12 steps, towards 0.12 eV/Å. Atoms tagged 0 stayed where the potentials put them, and those tagged 2 moved as one body. The undoped stacks' and crystalline oxides' values were calculated beforehand in our DFT code, with the same PAW files. A threshold shift is the vacuum step of a blank, which is the same stack with a layer of HfO₂, less this stack's. The learned potential is poor for open 4f shells, so it melted Lu in place of Tm, and only the DFT relaxation tells the two apart. There Tm is trivalent, with its 4f electrons held in the core, so their levels are left out of the gap.", "check_against_measurements": "This method missed its check: for six elements, differences between mean shifts were 0.32 V off, where 0.25 was allowed and predicting no change gives 0.44. That supports a large change's direction, and not its size. The other quantities are unchecked. No measured shift was compared for Be. No measured shift was compared for Tm.", "limits": "There is no silicon channel, gate metal or fixed charge, and the layer was put at the interface by hand. The potentials have no explicit long-range electrostatics. PET-MAD's energies favour large dipoles more than r²SCAN's do, so it probably exaggerates differences between layers. The slab's free faces can set its gap. The melt's height is fixed by an assumed volume for each oxide, which the added thickness mostly repeats.", "note": "This is one small glass. Its step scatters from glass to glass by 0.6 to 1.2 V, depending on the layer, so only the mean of many is a prediction. A state's shares are as our DFT code divides it among the atoms, and another division would give other shares.", "caution": "Some of these results are doubtful; see the notes after them.", "zero_of_the_shifts": "The blank only adds HfO₂ to HfO₂, which should shift nothing, yet its vacuum step lies 0.26 ± 0.05 V from that of the stack with no layer, for an unknown cause. So the zero of these shifts is unsure by about that much, and those from the blank were mostly more negative than the measured ones. This layer's mean shift is negative from the blank and positive from the stack with no layer, so the calculation doesn't show which way it moves a threshold.", "threshold_shift_of_all_cells_V": {"mean": -0.06, "standard_error": 0.083, "cells": 127, "mean_from_the_stack_with_no_layer": 0.203}, "r2SCAN": {"vacuum_step_hafnia_less_silica_eV": -2.74, "slab_gap_eV": 3.582, "highest_filled_state_shares": {"Si": 0.03, "O": 0.95, "Hf": 0.0, "Tm": 0.0, "Be": 0.02}, "lowest_empty_state_shares": {"Si": 0.0, "O": 0.4, "Hf": 0.6, "Tm": 0.0, "Be": 0.0}, "threshold_shift_V": 1.367, "largest_force_left_eV_per_angstrom": 0.055, "dopants": {"Be": {"effective_coordination_number": 2.86, "oxygen_bond_angstrom": 1.557, "share_of_its_oxygens_on_Si": 0.92, "share_of_its_oxygens_on_Hf": 0.25}, "Tm": {"effective_coordination_number": 5.34, "oxygen_bond_angstrom": 2.199, "share_of_its_oxygens_on_Si": 0.26, "share_of_its_oxygens_on_Hf": 0.74}}, "Si_O_Si_bridges": 41, "oxygens_on_one_Si": 14, "O_O_bonds": 0}, "structure_from_the_learned_potentials": {"cell_angstrom": [10.5, 10.5, 28.0], "elements": "Si Si Si O Si O Si O O O O Si Si Si Si O O Si O Si Si O O Si O Si O O Si O O Si O Si O Si Si O Si Si Si O O O O O O O O Si O O O O Si O O O O O O O O O O O O O O O O O O Hf Hf O O O O O O O O O Hf O O O O O O O O Hf O O O Hf O Hf O O Hf O Hf Hf Hf O O O Hf O O Hf Hf O O Hf O O Hf Hf O O O Hf Hf O O Hf Hf O Hf O O O O Hf Hf O O Hf O O Tm O Tm O Be Tm O Be O Be O O O Be O Tm O O", "tags": "101111000111011101011101101001101000010001110000010101001001000001010111211112112111222122212111221211221122222222112222112121111211212112121221111111111111111111", "positions_angstrom": [[2.776, 6.908, 11.122], [4.583, 10.281, 6.012], [5.516, 6.052, 10.884], [9.893, 2.315, 11.686], [7.279, 9.914, 12.676], [8.344, 3.836, 9.978], [7.96, 3.932, 8.398], [3.571, 0.845, 5.254], [2.392, 4.998, 7.516], [1.388, 3.243, 13.162], [5.872, 6.917, 9.558], [7.989, 7.156, 11.722], [2.43, 1.911, 5.771], [1.93, 6.23, 14.721], [4.532, 3.174, 10.33], [2.953, 0.904, 9.78], [4.439, 0.126, 7.615], [2.221, 4.358, 12.339], [9.932, 1.533, 7.271], [8.788, 3.62, 11.518], [9.744, 0.763, 11.096], [4.27, 6.637, 11.753], [4.771, 2.489, 8.793], [4.718, 1.337, 12.631], [5.319, 4.564, 10.323], [3.667, 1.329, 8.417], [3.118, 6.481, 9.59], [2.744, 3.464, 5.343], [8.448, 7.494, 6.569], [8.99, 7.066, 13.043], [3.228, 0.818, 12.445], [3.612, 7.319, 6.3], [1.674, 5.783, 11.702], [7.721, 10.218, 5.831], [0.664, 5.128, 5.651], [2.115, 6.365, 8.348], [6.062, 6.389, 8.038], [2.079, 7.79, 14.999], [2.249, 4.91, 5.892], [8.604, 1.15, 8.124], [9.87, 1.815, 5.667], [3.119, 3.646, 11.167], [10.453, 8.829, 9.989], [8.799, 6.918, 10.341], [9.361, 3.34, 5.33], [0.924, 1.578, 5.202], [7.606, 2.42, 7.94], [9.434, 7.773, 7.847], [8.337, 8.736, 5.529], [9.962, 7.482, 9.326], [4.711, 6.505, 7.178], [5.241, 2.169, 11.339], [7.852, 10.403, 7.444], [0.794, 0.24, 11.315], [9.651, 4.77, 6.073], [9.295, 4.494, 7.646], [0.65, 6.4, 9.05], [6.132, 10.405, 5.486], [3.072, 6.178, 5.243], [7.603, 3.227, 12.495], [4.128, 8.732, 5.713], [7.008, 7.414, 7.263], [8.808, 6.131, 5.739], [6.715, 4.896, 8.028], [2.352, 7.602, 7.309], [7.583, 9.676, 14.245], [8.712, 0.802, 5.088], [2.204, 8.359, 11.359], [2.51, 1.845, 7.398], [9.109, 0.886, 9.626], [6.832, 6.023, 11.849], [8.619, 0.11, 12.05], [8.785, 1.615, 22.839], [3.519, 6.723, 18.797], [8.659, 10.351, 18.775], [4.716, 5.017, 19.233], [7.442, 1.765, 18.706], [8.754, 3.366, 20.885], [2.125, 3.092, 17.062], [10.093, 6.774, 17.005], [1.1, 8.601, 22.912], [9.919, 8.648, 19.121], [7.814, 5.335, 15.259], [7.242, 1.915, 15.751], [4.909, 5.103, 21.369], [8.788, 8.608, 22.848], [8.752, 10.354, 20.893], [2.339, 8.329, 18.339], [6.029, 3.357, 21.072], [3.539, 1.608, 22.851], [8.757, 6.865, 20.883], [4.692, 8.629, 19.269], [0.784, 6.86, 21.083], [3.484, 3.317, 18.746], [4.716, 1.546, 19.184], [9.855, 5.198, 19.234], [3.54, 8.598, 22.839], [7.498, 6.856, 22.465], [9.948, 3.229, 17.33], [10.165, 5.112, 21.37], [7.343, 10.208, 17.144], [2.329, 5.453, 16.087], [7.493, 3.361, 22.465], [3.505, 6.837, 20.891], [9.026, 7.058, 15.2], [3.283, 10.3, 18.706], [10.165, 8.606, 21.382], [3.499, 10.36, 20.894], [3.5, 3.348, 20.885], [3.538, 5.094, 22.845], [10.165, 1.609, 21.377], [1.098, 1.609, 22.907], [1.095, 5.109, 22.903], [7.496, 10.358, 22.473], [6.034, 8.678, 17.691], [9.954, 1.519, 14.352], [0.777, 3.359, 21.086], [2.249, 10.355, 22.482], [6.349, 8.604, 22.897], [0.778, 10.356, 21.099], [8.639, 3.415, 18.81], [6.347, 5.577, 16.66], [6.344, 5.108, 22.894], [2.193, 1.587, 19.157], [8.785, 5.116, 22.836], [8.792, 6.986, 18.691], [5.989, 1.462, 17.357], [7.416, 8.556, 19.111], [7.479, 4.969, 18.217], [2.248, 6.851, 22.476], [8.752, 0.354, 15.366], [2.021, 0.107, 17.084], [4.908, 1.608, 21.375], [5.27, 4.764, 15.227], [6.346, 1.614, 22.898], [9.933, 1.56, 19.304], [7.519, 7.364, 16.808], [4.916, 8.602, 21.372], [0.821, 1.638, 17.701], [6.024, 10.358, 21.088], [7.17, 8.542, 11.828], [2.249, 3.355, 22.474], [6.03, 6.853, 21.074], [2.253, 5.138, 18.834], [1.05, 8.765, 16.592], [2.841, 5.178, 13.724], [6.745, 3.445, 14.297], [4.772, 3.075, 17.103], [2.406, 0.729, 11.179], [0.747, 4.934, 17.415], [4.944, 6.974, 17.246], [0.138, 2.333, 13.231], [0.289, 5.989, 14.374], [1.049, 9.207, 10.904], [4.784, 10.285, 17.257], [9.874, 0.235, 17.149], [4.8, 2.356, 13.954], [10.103, 5.91, 12.92], [9.735, 8.908, 15.372], [3.497, 3.617, 15.284], [9.703, 4.783, 12.078], [5.878, 0.192, 12.683]]}, "structure_after_r2SCAN": {"cell_angstrom": [10.5, 10.5, 28.0], "elements": "Si Si Si O Si O Si O O O O Si Si Si Si O O Si O Si Si O O Si O Si O O Si O O Si O Si O Si Si O Si Si Si O O O O O O O O Si O O O O Si O O O O O O O O O O O O O O O O O O Hf Hf O O O O O O O O O Hf O O O O O O O O Hf O O O Hf O Hf O O Hf O Hf Hf Hf O O O Hf O O Hf Hf O O Hf O O Hf Hf O O O Hf Hf O O Hf Hf O Hf O O O O Hf Hf O O Hf O O Tm O Tm O Be Tm O Be O Be O O O Be O Tm O O", "tags": "101111000111011101011101101001101000010001110000010101001001000001010111211112112111222122212111221211221122222222112222112121111211212112121221111111111111111111", "positions_angstrom": [[2.897, 6.85, 11.103], [4.583, 10.281, 6.012], [5.676, 5.983, 10.923], [10.166, 2.202, 11.525], [7.55, 9.759, 12.634], [8.456, 3.794, 9.935], [7.96, 3.932, 8.398], [3.571, 0.845, 5.254], [2.392, 4.998, 7.516], [1.65, 3.117, 13.067], [5.928, 6.862, 9.586], [8.221, 6.972, 11.725], [2.43, 1.911, 5.771], [2.415, 6.066, 14.542], [4.696, 3.106, 10.315], [3.023, 0.83, 9.779], [4.439, 0.126, 7.615], [2.441, 4.228, 12.244], [9.932, 1.533, 7.271], [9.036, 3.481, 11.4], [9.917, 0.642, 11.001], [4.38, 6.569, 11.727], [4.771, 2.489, 8.793], [4.99, 1.15, 12.555], [5.519, 4.473, 10.415], [3.667, 1.329, 8.417], [3.152, 6.43, 9.572], [2.744, 3.464, 5.343], [8.448, 7.494, 6.569], [9.358, 6.852, 12.932], [3.475, 0.663, 12.435], [3.612, 7.319, 6.3], [1.777, 5.696, 11.734], [7.721, 10.218, 5.831], [0.664, 5.128, 5.651], [2.115, 6.365, 8.348], [6.062, 6.389, 8.038], [2.541, 7.616, 14.822], [2.249, 4.91, 5.892], [8.604, 1.15, 8.124], [9.87, 1.815, 5.667], [3.257, 3.58, 11.022], [10.427, 8.721, 10.096], [8.86, 6.7, 10.268], [9.361, 3.34, 5.33], [0.924, 1.578, 5.202], [7.606, 2.42, 7.94], [9.434, 7.773, 7.847], [8.337, 8.736, 5.529], [9.962, 7.42, 9.31], [4.711, 6.505, 7.178], [5.393, 2.031, 11.262], [7.852, 10.403, 7.444], [0.965, 0.118, 11.273], [9.651, 4.77, 6.073], [9.295, 4.494, 7.646], [0.673, 6.375, 9.054], [6.132, 10.405, 5.486], [3.072, 6.178, 5.243], [7.868, 2.977, 12.342], [4.128, 8.732, 5.713], [7.008, 7.414, 7.263], [8.808, 6.131, 5.739], [6.715, 4.896, 8.028], [2.352, 7.602, 7.309], [7.916, 9.5, 14.185], [8.712, 0.802, 5.088], [2.278, 8.269, 11.374], [2.51, 1.845, 7.398], [9.156, 0.8, 9.596], [6.974, 5.944, 11.918], [8.847, 0.033, 12.034], [9.685, 1.301, 22.601], [4.279, 6.463, 18.579], [9.498, 10.012, 18.546], [5.62, 4.761, 18.942], [8.293, 1.453, 18.499], [9.655, 3.052, 20.647], [2.978, 2.82, 16.856], [10.77, 6.404, 16.824], [2.001, 8.287, 22.674], [10.753, 8.337, 18.799], [8.389, 4.875, 15.263], [7.922, 1.594, 15.569], [5.81, 4.789, 21.131], [9.689, 8.293, 22.61], [9.652, 10.04, 20.655], [3.098, 8.04, 18.174], [6.93, 3.042, 20.834], [4.44, 1.293, 22.613], [9.658, 6.551, 20.645], [5.51, 8.313, 19.051], [1.685, 6.545, 20.845], [4.35, 3.029, 18.523], [5.568, 1.278, 18.965], [10.721, 4.86, 19.045], [4.441, 8.284, 22.601], [8.399, 6.542, 22.227], [10.763, 2.908, 17.107], [11.065, 4.797, 21.132], [8.117, 9.905, 16.987], [2.932, 5.31, 15.882], [8.394, 3.047, 22.227], [4.406, 6.522, 20.653], [9.562, 6.622, 15.041], [4.069, 9.962, 18.461], [11.065, 8.292, 21.144], [4.4, 10.046, 20.656], [4.401, 3.033, 20.647], [4.439, 4.78, 22.607], [11.066, 1.294, 21.139], [1.998, 1.295, 22.669], [1.996, 4.795, 22.665], [8.397, 10.044, 22.235], [6.828, 8.353, 17.469], [10.462, 1.204, 14.115], [1.678, 3.044, 20.848], [3.15, 10.04, 22.244], [7.25, 8.29, 22.659], [1.679, 10.042, 20.861], [9.467, 3.096, 18.595], [6.869, 5.11, 16.676], [7.244, 4.793, 22.656], [3.05, 1.29, 18.909], [9.686, 4.801, 22.598], [9.506, 6.599, 18.464], [6.796, 1.147, 17.191], [8.226, 8.245, 18.908], [8.337, 4.687, 18.137], [3.149, 6.536, 22.238], [9.357, -0.005, 15.146], [2.766, -0.248, 16.897], [5.809, 1.294, 21.137], [5.832, 4.633, 15.055], [7.247, 1.3, 22.66], [10.813, 1.218, 19.073], [8.169, 6.929, 16.714], [5.817, 8.288, 21.134], [1.648, 1.326, 17.465], [6.924, 10.043, 20.85], [7.48, 8.395, 11.794], [3.149, 3.04, 22.236], [6.931, 6.539, 20.836], [3.117, 4.81, 18.64], [1.54, 8.488, 16.519], [3.265, 4.979, 13.523], [7.28, 3.175, 14.228], [5.766, 2.958, 16.957], [2.591, 0.574, 11.189], [1.519, 4.629, 17.272], [5.625, 6.691, 17.037], [0.484, 2.13, 13.021], [0.795, 5.767, 14.183], [1.109, 9.088, 10.916], [5.562, 9.988, 17.057], [10.66, -0.06, 16.883], [5.233, 2.13, 13.882], [10.649, 5.766, 12.613], [10.175, 8.515, 15.259], [4.088, 3.513, 15.059], [9.936, 4.62, 12.005], [6.127, -0.01, 12.584]]}, "notes_on_the_results": {"known_limit": "Where our DFT code holds a lanthanide's 4f shell in the core, it uses pslibrary's PAW files with an added f projector. That projector was set by agreement with VASP, so a repeat in VASP isn't wholly independent. "}, "run_times": ["melt and quench of 2 cells with the learned potential PET-MAD, 64 runs (162 atoms): 2,083 to 5,245 s each on 4 vCPUs (AMD EPYC, Intel Xeon).", "r²SCAN relaxation in our DFT code, 128 runs (162 atoms): 116 to 1,040 s each on 16 vCPUs (AMD EPYC, Intel Xeon).", "HSE06 single point in our DFT code, 4 runs (162 atoms): 441 to 1,067 s each on 16 vCPUs (AMD EPYC, Intel Xeon)."]}